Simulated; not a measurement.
{"series": "Na through openings in monolayer 1H-MoSe₂", "what_changes": "the opening", "about": "These values are gathered from the members' own records, and the series may have further members that aren't given here. A pair of members is compared in the methods that have both. The methods disagree on it if two put it in opposite orders, each by more than any stated margin, and it's otherwise too close to tell if one is within that margin. Signs are counted likewise. A percentage is null where the mean size is within the margin. Agreement between methods doesn't show that they're right.", "quantities": [{"quantity": "the barrier for one neutral atom to pass through, from where it lands on the upper face (0 where it falls into the opening; a low one can hide a deep trap, as it leaves out the energy to get away), in eV", "methods_and_checks": ["Plane-wave PAW DFT in our DFT code, on a neutral, free-standing sheet. r²SCAN+rVV10 (in TaS₂ and NbS₂, rev-vdW-DF2) relaxed the minima and paths, which the learned potential PET-MAD-S 1.6 proposed, and the other functionals are single points at its structures. The barriers are unchecked, as we found no measured one for a metal's passage through a known opening. Against related measurements, mostly on supported sheets or bulk crystals, r²SCAN+rVV10 missed two of our marks. Taking a top under the free atom's energy plus 0.3 eV as passable, it gave 4 of 5 reported outcomes (3 of them inferred with DFT's help), but not the only one that was blocked, Au at bilayer silica. For K on graphene it gave a binding 46% (0.46 eV) stronger, and a height just over 7% lower, than those on graphite, against marks of 25% and 7%. It met our marks on 6 bond lengths in graphene's holes (1.2% off on average; 4 are EXAFS fits of N-doped carbon powders) and on adatoms' sites and magnetism (5 of 6 right, but not Co's site). The search can miss a lower path or minimum. A second one, with other random starts and twice the effort, moved 5 of 58 random cases' barriers by over 0.1 eV: one down by 0.4 eV (53%), and four up by 8 to 14%. Another learned potential led DFT to a barrier over 0.1 eV lower in 2 of 27 (by 4 to 5%), and to such a deeper minimum in 1 of 28 (by 7% of its binding). Cells about twice as large moved 10 barriers by 0.05 eV on average (1.5% of their mean, but 45% of the smallest), and their binding energies by up to 7%, though the cases that depend most on the k-mesh weren't among them. In 4 cases VASP, on the same structures, differed by up to 0.02 eV in the barrier (at most 8%) and up to 0.13 eV in the binding energy (29% of that one)."], "members": [{"member": "O in place of one Se of the upper face", "r²SCAN+rVV10": 5.48, "HSE06+rVV10": 5.14, "rev-vdW-DF2": 5.36, "RPBE": 5.35}, {"member": "no defect", "r²SCAN+rVV10": 5.74, "HSE06+rVV10": 5.53, "rev-vdW-DF2": 5.63, "RPBE": 5.74}, {"member": "one Mo vacancy", "note": "In r²SCAN+rVV10 the opening holds the atom 1.6 eV more tightly than the perfect sheet does, so getting away costs more than passing.", "r²SCAN+rVV10": 0.91, "HSE06+rVV10": 0.69, "rev-vdW-DF2": 0.94, "RPBE": 0.98}, {"member": "one Se vacancy in the upper face", "r²SCAN+rVV10": 5.75, "HSE06+rVV10": 5.55, "rev-vdW-DF2": 5.59, "RPBE": 5.71}, {"member": "two Se vacancies, one in each face and as close as they can be", "r²SCAN+rVV10": 4.33, "HSE06+rVV10": 3.87, "rev-vdW-DF2": 4.25, "RPBE": 4.47}, {"member": "a vacancy of one Mo and three of its Se neighbours (cut from the upper face)", "r²SCAN+rVV10": 1.21, "HSE06+rVV10": 1.02, "rev-vdW-DF2": 1.29, "RPBE": 1.25}, {"member": "two neighbouring empty Se columns", "r²SCAN+rVV10": 2.06, "HSE06+rVV10": 1.59, "rev-vdW-DF2": 2.24, "RPBE": 2.26}, {"member": "a vacancy of one Mo and all its six Se neighbours", "note": "In r²SCAN+rVV10 the opening holds the atom 1.9 eV more tightly than the perfect sheet does, so getting away costs more than passing. ", "r²SCAN+rVV10": 0.34, "HSE06+rVV10": 0.16, "rev-vdW-DF2": 0.38, "RPBE": 0.43}], "agreement": {"margin": 0.1, "all methods": {"on_each_member's_sign": {"agree": 8, "disagree": 0}, "on_each_pair's_order": {"agree": 27, "disagree": 0, "too_close_to_tell": 1}}, "HSE06+rVV10 against r²SCAN+rVV10": {"on_each_member's_sign": {"agree": 8, "disagree": 0}, "on_each_pair's_order": {"agree": 27, "disagree": 0, "too_close_to_tell": 1}, "mean_difference": -0.284, "mean_absolute_difference_as_percent_of_the_mean_size": 8.8, "mean_absolute_difference_in_changes_between_members_as_percent_of_their_mean_size": 4.9}, "rev-vdW-DF2 against r²SCAN+rVV10": {"on_each_member's_sign": {"agree": 8, "disagree": 0}, "on_each_pair's_order": {"agree": 27, "disagree": 0, "too_close_to_tell": 1}, "mean_difference": -0.0175, "mean_absolute_difference_as_percent_of_the_mean_size": 3.1, "mean_absolute_difference_in_changes_between_members_as_percent_of_their_mean_size": 5.1}, "RPBE against r²SCAN+rVV10": {"on_each_member's_sign": {"agree": 8, "disagree": 0}, "on_each_pair's_order": {"agree": 27, "disagree": 0, "too_close_to_tell": 1}, "mean_difference": 0.0462, "mean_absolute_difference_as_percent_of_the_mean_size": 2.7, "mean_absolute_difference_in_changes_between_members_as_percent_of_their_mean_size": 4.6}}}, {"quantity": "the atom's binding energy in the deepest minimum that was found at the opening with the sheet's atoms in their places, from the free atom (positive where it binds), in eV", "methods_and_checks": ["Plane-wave PAW DFT in our DFT code, on a neutral, free-standing sheet. r²SCAN+rVV10 (in TaS₂ and NbS₂, rev-vdW-DF2) relaxed the minima and paths, which the learned potential PET-MAD-S 1.6 proposed, and the other functionals are single points at its structures. The barriers are unchecked, as we found no measured one for a metal's passage through a known opening. Against related measurements, mostly on supported sheets or bulk crystals, r²SCAN+rVV10 missed two of our marks. Taking a top under the free atom's energy plus 0.3 eV as passable, it gave 4 of 5 reported outcomes (3 of them inferred with DFT's help), but not the only one that was blocked, Au at bilayer silica. For K on graphene it gave a binding 46% (0.46 eV) stronger, and a height just over 7% lower, than those on graphite, against marks of 25% and 7%. It met our marks on 6 bond lengths in graphene's holes (1.2% off on average; 4 are EXAFS fits of N-doped carbon powders) and on adatoms' sites and magnetism (5 of 6 right, but not Co's site). The search can miss a lower path or minimum. A second one, with other random starts and twice the effort, moved 5 of 58 random cases' barriers by over 0.1 eV: one down by 0.4 eV (53%), and four up by 8 to 14%. Another learned potential led DFT to a barrier over 0.1 eV lower in 2 of 27 (by 4 to 5%), and to such a deeper minimum in 1 of 28 (by 7% of its binding). Cells about twice as large moved 10 barriers by 0.05 eV on average (1.5% of their mean, but 45% of the smallest), and their binding energies by up to 7%, though the cases that depend most on the k-mesh weren't among them. In 4 cases VASP, on the same structures, differed by up to 0.02 eV in the barrier (at most 8%) and up to 0.13 eV in the binding energy (29% of that one)."], "members": [{"member": "O in place of one Se of the upper face", "r²SCAN+rVV10": 1.72, "HSE06+rVV10": 1.68, "rev-vdW-DF2": 1.37, "RPBE": 1.0}, {"member": "no defect", "r²SCAN+rVV10": 1.19, "HSE06+rVV10": 1.16, "rev-vdW-DF2": 0.87, "RPBE": 0.55}, {"member": "one Mo vacancy", "r²SCAN+rVV10": 2.77, "HSE06+rVV10": 2.79, "rev-vdW-DF2": 2.4, "RPBE": 2.04}, {"member": "one Se vacancy in the upper face", "r²SCAN+rVV10": 2.38, "HSE06+rVV10": 2.5, "rev-vdW-DF2": 2.01, "RPBE": 1.78}, {"member": "two Se vacancies, one in each face and as close as they can be", "r²SCAN+rVV10": 2.25, "HSE06+rVV10": 2.34, "RPBE": 1.66}, {"member": "a vacancy of one Mo and three of its Se neighbours (cut from the upper face)", "r²SCAN+rVV10": 2.41, "HSE06+rVV10": 2.42, "rev-vdW-DF2": 2.08, "RPBE": 1.87}, {"member": "two neighbouring empty Se columns", "r²SCAN+rVV10": 2.72, "HSE06+rVV10": 2.54, "rev-vdW-DF2": 2.48, "RPBE": 2.12}, {"member": "a vacancy of one Mo and all its six Se neighbours", "r²SCAN+rVV10": 3.04, "HSE06+rVV10": 2.8, "rev-vdW-DF2": 2.98, "RPBE": 2.8}]}]}